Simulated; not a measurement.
{"formula": "BaMg2(BO3)2", "space_group": "P-1", "property": "orbital make-up of the electronic states", "method": {"name": "r²SCAN, with Löwdin's projections of the states", "program": "our DFT code", "known_error": "In our tests on 61 crystals, our DFT code and VASP agreed within 0.05 eV on a centre and 1 point on a share nine times in ten, but another choice of orbitals often changes a share by 10 to 60% of itself, and typically moves a centre by 0.1 eV, or by 0.3 for an early metal's d and 0.7 for a metal's p."}, "notes": ["Our DFT code projects the states on free atoms' orbitals, made orthogonal by Löwdin's method, and our own script averages over energy, so counts and shares are approximate.", "A shell's centre is the mean energy of the middle 80% of its filled states, over all its element's atoms, and its marks are the means around their 10% and 90% points. Its count includes its share of the bonds, so a formally empty shell has one too.", "What a shell has below the lowest energy that is counted, as in the 2s bands of N, O and F, is left out, so its count can be short.", "Energies are from the valence-band top, and states are counted down to −12 eV, or −17 for Ba 5p. A shell may have gaps between its marks, so its centre is a mean and needn't be a level. Weight in a distant band can pull a mark far out, and the centre too.", "The shares of the highest filled and the lowest empty state are means over any states that are degenerate with them. Those within 0.3 eV can differ, since a flatter band nearby can outweigh that state.", "The empty d shell of Ba is projected on for the shares, and not for the counts.", "The d shell of Ba is wide enough to take in part of the neighbours' states, so its weight in the filled states can be too high.", "These states are calculated without spin–orbit coupling, which would split Ba 5p.", "The remaining notes are on the crystal's structure and ground state.", "The gap in r²SCAN is typically 20 to 30% too narrow, by our tests."], "caution": "Some of these results are doubtful; see the notes after them.", "structure": {"cell": {"a": 4.975, "b": 5.183, "c": 6.91, "alpha": 86.47, "beta": 73.28, "gamma": 62.34}, "sites": [["Ba", "1a", 0, 0, 0], ["Mg", "2i", 0.4243, 0.3219, 0.6433], ["B", "2i", 0.2685, 0.3068, 0.2723], ["O", "2i", 0.0225, 0.535, 0.2233], ["O", "2i", 0.3368, 0.022, 0.2404], ["O", "2i", 0.478, 0.3542, 0.3465]], "relaxed_in": "r²SCAN", "starting_structure": "a calculated one from the Alexandria database"}, "values": {"filled_shells": {"Ba 5p": {"electrons_per_atom": 5.9, "centre_eV": -10.47, "lower_mark_eV": -10.6, "upper_mark_eV": -9.6}, "B 2p": {"electrons_per_atom": 1.1, "centre_eV": -4.03, "lower_mark_eV": -5.0, "upper_mark_eV": -2.8}, "O 2p": {"electrons_per_atom": 5.2, "centre_eV": -2.42, "lower_mark_eV": -5.3, "upper_mark_eV": -0.4}}, "shares_within_0.3_eV_of_the_valence_band_top_percent": {"O 2p": 96, "Ba 5d": 1, "the rest": 2}, "shares_within_0.3_eV_of_the_conduction_band_bottom_percent": {"Ba 5d": 12, "O 2p": 2, "the rest": 86}, "shares_of_the_highest_filled_state_percent": {"O 2p": 97, "the rest": 3}, "shares_of_the_lowest_empty_state_percent": {"Ba 5d": 10, "O 2p": 1, "the rest": 90}}, "ground_state": {"method": "r²SCAN", "program": "our DFT code", "energy_above_hull_meV_per_atom": 71, "magnetic_order": "none"}, "notes_on_the_results": {"notes": ["The highest energy at which Ba 5p holds most of the states is −10.29 eV, and the next band begins 3.95 eV above that.", "The rest of the states lies in shells that aren't named, such as most elements' outer s, or in no orbital, as between the atoms. At the conduction-band bottom it is so large that the named shells are a poor description. Most metals' empty p shells aren't projected on, so their neighbours' counts and shares take in part of that weight."]}, "run_times": {"this_property": ["Our DFT code, r²SCAN single point with density of states, 2 runs (11 atoms, 144 k-points, 1,404-point k-mesh for the density of states): 23 to 26 s each on 16 vCPUs (AMD EPYC).", "Of these, the runs added for the analysis of the shells (methods run: r²SCAN) used 6.1 vCPU-minutes.", "Of these, the runs added for the analysis of the band edges (methods run: r²SCAN) used 6.9 vCPU-minutes.", "A calculation may also rest on runs that weren't added for it."]}}